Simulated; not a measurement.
{"formula": "CaRhAs2", "space_group": "P4/nmm", "property": "plasma frequency and Fermi velocity", "method": {"name": "r²SCAN", "program": "The DFT code and BoltzTraP2 26.3.1", "known_error": "In our tests on 28 metals, its plasma frequencies missed the measured ones by 13% in the median and were mostly too high, most of all in the magnets Fe and FeSn, at 1.7 and 2.6 times the measured."}, "notes": ["BoltzTraP2 interpolated the bands from 5484 irreducible k-points. The sums over the Fermi surface are at 300 K, without spin–orbit coupling. The plasma frequency is Drude's, unscreened. All electrons are taken to have one mean free path λ, which isn't calculated. Correlations that make electrons heavier are left out."], "structure": {"origin_choice": 2, "cell": {"a": 4.003, "c": 10.035}, "sites": [["Ca", "2c", 0.25, 0.25, 0.2753], ["Rh", "2a", 0.75, 0.25, 0], ["As", "2b", 0.75, 0.25, 0.5], ["As", "2c", 0.25, 0.25, 0.8592]], "relaxed_in": "r²SCAN", "starting_structure": "a calculated one from the Alexandria database"}, "values": {"plasma_frequency_eV": 5.16, "rms_fermi_velocity_1e5_m_per_s": 6.59, "resistivity_times_mean_free_path_1e-16_ohm_m2": 15.2, "lowest_plasma_frequency_eV": 1.35, "highest_plasma_frequency_eV": 6.24, "resistivity_times_mean_free_path_along_best_axis_1e-16_ohm_m2": 10.6, "resistivity_times_mean_free_path_along_worst_axis_1e-16_ohm_m2": 112}, "ground_state": {"method": "r²SCAN", "program": "dft", "energy_above_hull_meV_per_atom": 70, "magnetic_order": "none"}, "notes_on_the_results": {"notes": ["The plasma frequency is 6.24 eV in the ab plane and 1.35 along c, with a root mean square of 5.16. On their own k-mesh, these sums have 0.47 states per eV and atom at the Fermi level.", "The resistivity times λ is 10.6 × 10⁻¹⁶ Ω m² in the ab plane and 112 along c, with a harmonic mean of 15.2.", "The remaining notes are on the crystal's structure and ground state.", "Another structure of this formula, one from Alexandria in space group Pnma, lies 17 meV per atom below the crystal."]}, "run_times": {"this_property": ["r²SCAN single point with band energies, 2 runs (8 atoms, 294 k-points): 27 s (bands at 56 k-points) and 29 s (bands at 135 k-points) on 4 vCPUs (Intel Xeon).", "r²SCAN single point with band energies, 12 runs (8 atoms, 294 k-points): from 10 s (bands at 315 k-points) to 58 s (bands at 1,828 k-points) on 16 vCPUs (Intel Xeon), summing to 6.0 min.", "BoltzTraP2, band interpolation and Boltzmann transport, 5 runs (8 atoms, 5 bands): from 4 s (56 irreducible k-points) to 44 s (2,023 irreducible k-points) on 4 vCPUs (AMD EPYC), summing to 71 s.", "BoltzTraP2, band interpolation and Boltzmann transport (8 atoms, 5 bands, 5,484 irreducible k-points): 2.2 min on 32 vCPUs (Intel Xeon).", "Together these used 2.9 vCPU-hours."]}}